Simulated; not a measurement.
{"formula": "SrIrZn2", "space_group": "Cmcm", "property": "optical response and colour of a metal", "method": {"name": "r²SCAN", "program": "dft", "known_error": "In our tests on 21 metals, its reflectance near 633 nm missed the measured one by 4 percentage points in the median, but by 19 to 28 in copper, TiN and AuAl₂, and in an earlier test by 38 in VN."}, "notes": ["The spectrum is that of independent particles, without local fields or spin–orbit coupling. The free electrons' damping isn't calculated, but taken as 0.1 eV. The transitions between bands are smeared by 0.1 eV, and their lifetimes, which would smooth peaks and dips, are left out.", "A reflectance is a flat surface's at normal incidence, and the colour is that of its mirror reflection in daylight. They and ε are means over polarisations. The film is free-standing and has that mean ε, and the sunlight is AM1.5G. The sphere is far smaller than the wavelength, and a value for a range is a mean over photon energy. The dip is the lowest clear local minimum from 390 to 750 nm, and its place is only rough.", "The lowest plasmon is taken as the first energy at which ε₁ rises through zero with an ε₂ under 2, or under 5 if that zero is sharp. The strongest peak of energy loss can lie far higher. Over 8 eV ε₁ often grazes zero, so the plasmon can be many eV wide, and another zero could have counted. Its energy hasn't been tested against measurement."], "values": {"unscreened_plasma_energy_of_free_electrons_eV": 4.32, "least_unscreened_plasma_energy_over_polarisations_eV": 2.81, "polarisation_of_plasmon_and_onset": "along c", "lowest_plasmon_eV": 10.18, "interband_onset_eV": null, "reflectance_percent": {"450 nm": 55, "550 nm": 57, "633 nm": 57, "650 nm": 56}, "permittivity_at_633_nm": {"ε1": -6.6, "ε2": 21}, "dip_in_reflectance": {"wavelength_nm": 410, "reflectance_percent": 50}, "interband_ε2": {"0.5 eV": 42, "0.75 eV": 24, "1 eV": 20, "1.25 eV": 22, "1.5 eV": 22, "2 eV": 20, "3 eV": 8.5, "5 eV": 4.1}, "plasmonic_quality_−ε1/ε2_at_633_nm": 0.31, "colour_CIELAB": {"L*": 80, "a*": -2, "b*": 3, "C*": 3}, "sunlight_absorbed_by_an_opaque_piece_percent": 42, "daylight_through_a_10_nm_film_percent": 27, "width_of_hyperbolic_range_eV": 0.0, "absorption_of_a_small_sphere_in_water_um2_per_um3": {"400 to 700 nm": 18, "700 to 1350 nm": 6.8}, "mean_interband_ε2_from_800_to_2500_nm": 24}, "structure": {"cell": {"a": 4.181, "b": 11.062, "c": 7.39}, "sites": [["Sr", "4c", 0, 0.0544, 0.25], ["Ir", "4c", 0, 0.7751, 0.25], ["Zn", "8f", 0, 0.3214, 0.0638]], "relaxed_in": "r²SCAN", "starting_structure": "a calculated one from the Alexandria database"}, "ground_state": {"method": "r²SCAN", "program": "dft", "energy_above_hull_meV_per_atom": 25, "magnetic_order": "none"}, "notes_on_the_results": {"notes": ["The free electrons' plasma energy is 4.32 eV (4.4 along a, 2.8 along b and 5.3 along c). The plasmon is given for light polarised along c, where the crystal conducts best. That polarisation's ε₁ first rises through zero at 5.86 eV, but with an ε₂ of 2.5 that is too damped to count as a plasmon. With such a loss a zero counts only if its width is under a fifth of its energy, and this one's width is more than that energy. The lowest zero that is sharp, or has little loss, is the plasmon at 10.18 eV. By axis, the lowest plasmons are: 6.36 eV (a zero at 1.08 eV is too damped) along a, none under 8 eV (a zero at 1.27 eV is too damped) along b and none under 8 eV (a zero at 5.86 eV is too damped) along c.", "For light polarised along c, the ε₂ of the transitions between bands is already over 1 at 0.3 eV, the lowest energy that is looked at, so no onset is given. A clear window, in which it stays under 1 just above the plasmon, is looked for only where the plasmon lies under 5 eV.", "At 633 nm, by axis, ε is −13 + 32i along a, 3.6 + 9.3i along b and −10 + 22i along c. Depending on the polarisation, it reflects 69% along a, 36% along b and 66% along c, a contrast of 33 points.", "Between 0.5 and 5 eV, a small sphere of it in water absorbs with its most prominent peak at 4.63 eV, where its cross-section for each volume is 99 μm² per μm³ and ε is −1.8 + 3.1i for the polarisation that absorbs most. The sphere's plasmon needs ε₁ near −3.5 and a small ε₂.", "From 1.08 eV to 4.43 eV, ε₁ is negative for one polarisation and positive for another, and that is the widest of several such stretches. But to count as hyperbolic it has to be larger in size than ε₂ in both, and no such range is 0.05 eV wide. Within that stretch it comes nearest at 2.48 eV, where ε is −12 + 9.9i along a, 3.7 + 8.0i along b and −12 + 13i along c."]}, "run_times": {"this_property": ["r²SCAN single point with independent-particle optics (8 atoms, 384 k-points, 122 bands, k·p interpolation between the k-points): 2.3 min on 4 vCPUs (AMD EPYC)."]}}